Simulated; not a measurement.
{"property": "binding of a point defect to a dislocation", "host": "InP", "host_structure": "zinc-blende", "dislocation": "Lomer edge dislocation", "burgers_vector": "1/2⟨110⟩, 4.18 Å long", "line": "⟨110⟩", "glide_plane": "{001}", "core": "In core", "form": "5/7 ring (rings as seen along the line)", "defect": "interstitial Cu", "series": ["Interstitials at the Lomer edge dislocation (In core) in InP, by defect", "Interstitial Cu at the dislocations of InP, by dislocation"], "definition": "The defect's energy in the perfect crystal less that at its best place found at the core, each over the same cell without it, so that a positive value means attraction. The defect is defined by the atoms added and removed, and may take any shape. The main value has the Fermi level at the middle of each method's own gap, and on each side the charge that HSE06 makes stable there, among those found. The cores' own bands keep their filling.", "cell": "A periodic cell of 560 atoms, 16.7 Å long along the line, has two straight dislocations of opposite sign. Each lies 21 Å from the nearest other, and the cell was strained to cancel its mean stress, except along the line. The two cores are chemically unlike, and can carry opposite charges, which shifts each one's electrostatic potential. One dislocation takes the defect.", "method": "Plane-wave PAW DFT in our DFT code, at 0 K, with no vibrations or spin–orbit coupling. Every run has a cutoff of 330 eV (the middle of its fade, and below the program's default for many elements) and Gaussian smearing of 0.01 eV. r²SCAN relaxed the structures, at its own lattice. The values in HSE06 and a dielectric-dependent r²SCAN hybrid (10.3% exact exchange, which is 1/ε∞ in r²SCAN) are single points on those. Each supercell's energy follows our DFT code's search for lower electronic states, magnetic ones included. The reference is a perfect supercell of 576 atoms with the same length along the line. Forces are under 0.02 eV/Å, at the k-point (¼, ¼, ¼). Charged cells have Kumagai and Oba's correction, with r²SCAN's static permittivity (a mean of 12.7), and the two cells are aligned by the potential at the atoms farthest from the cores. A charge counts only where our own test finds its carriers bound to the defect, and not spread through the cell or along a core. A carrier that only a hybrid's own relaxation would trap is missed.", "search": "At the core the learned potential PET-MAD made 94 relaxations, from unlike hollows and other places and from random leaps. At each charge of the main search another learned potential relaxed 74 starts. In 192 more in all, the interstitial had changed places with a near atom. DFT relaxed 27 structures: the lowest of those, and at other charges its own lowest and some with a bond opened. The perfect crystal was searched likewise, with 7 in DFT.", "known_errors": "This kind of calculation missed its small check against measurements. In Si, r²SCAN binds neutral O 44% and neutral B 90% more strongly than measured, and neutral Au 53% more weakly, though measurements average over sites. A weaker check of sites, mostly against images of nitride alloys, passed with 9 of 10: in eight cases in GaN, AlN and diamond (four from one experiment) r²SCAN puts the solute on the observed side of the core, as its size alone would, and in GaN it picks the dislocation that gathers more Al, but not the one that gathers more Mg. Binding energies in other hosts, and the charge levels, are unchecked. In 15 repeats, a cell with 1.8 times the atoms changed r²SCAN's binding by 0.025 eV (3%) on average, and by up to 0.08 eV (20%) for a charged dopant in GaAs. In 5, a longer line changed it by 0.016 eV (1%) on average. In 29 random cases, two searches from different seeds, one twice as wide and neither with exchanges of atoms, gave main values within 0.05 eV in 25. For a vacancy and an interstitial in SiC they differed by 0.6 and 0.7 eV (19 and 66%). In 6 cases the energy at some charge differed by over 0.1 eV, so the other charges and the levels are less sure. On 67 bindings in 14 semiconductors, r²SCAN in VASP differed by 0.024 eV (2%) on average, and at most by 0.18 eV (43%), for Cu in InP. That leaves out five in which VASP ended in another spin state, and those in which it gave no value. In 58 tests of r²SCAN, PBEsol and RPBE on small cells, these settings gave forces within 0.5% of those at 600 eV with the default cores.", "doubts": ["A charged defect's binding here includes the electrostatic potential of a charged line, which depends on the distance to the other core, and in a real crystal on its screening.", "Some of these results are doubtful; see the notes after them."], "charge": {"at_the_core": 1, "in_the_perfect_crystal": 1}, "binding_energy_eV": {"r²SCAN": 0.62, "HSE06": 0.61, "dielectric-dependent r²SCAN hybrid": 0.63}, "agreement": "All find attraction. They span 0.02 eV, or 3% of their mean size.", "by_charge": {"+3": {"r²SCAN at the core": "3 P + 3 In at 2.31–2.76 Å, 0.0 μB, but not stable while the clean core is neutral, so the core itself may hold these carriers", "r²SCAN in the perfect crystal": "leaves holes in a band"}, "+2": {"r²SCAN at the core": "3 P + 3 In at 2.31–2.76 Å, 1.0 μB, but not stable while the clean core is neutral, so the core itself may hold these carriers", "r²SCAN in the perfect crystal": "not calculated"}, "+1": {"r²SCAN at the core": "3 P + 3 In at 2.31–2.76 Å, 0.0 μB", "r²SCAN in the perfect crystal": "3 P + 3 In at 2.38–2.76 Å, 0.0 μB", "binding_eV": {"r²SCAN": 0.62, "HSE06": 0.61}}, "0": {"r²SCAN at the core": "leaves electrons in a band", "r²SCAN in the perfect crystal": "leaves electrons in a band"}, "−1": {"r²SCAN at the core": "leaves electrons in a band", "r²SCAN in the perfect crystal": "leaves electrons in a band"}}, "charge_levels": {"about": "Transitions between the charges that count, in eV above the perfect crystal's valence edge, so with no shallow, hydrogen-like ones. HSE06 has only the charges that r²SCAN makes stable in or near its gap, at the core or in the crystal. The core's are given only within the window in which the clean core stays neutral, as judged by the clean array's bands and by opening a bond to trap two carriers.", "r²SCAN": {"crystal's_gap": 1.03, "in_the_perfect_crystal": "none found", "window": [0.37, 0.61], "at_the_core": "none found", "binding_eV_with_the_Fermi_level_at_the_window's_ends": [0.62, 0.62]}, "HSE06": {"crystal's_gap": 1.36, "in_the_perfect_crystal": "none found", "window": [0.59, 0.91], "at_the_core": "none found", "binding_eV_with_the_Fermi_level_at_the_window's_ends": [0.61, 0.61]}}, "by_place": {"about": "r²SCAN's binding at each unlike place that it relaxed, with the charge +1 there and in the perfect crystal. ", "columns": ["x from the core's middle (Å)", "y", "the clean site's volume (% over the crystal's)", "nearest atoms", "binding (eV)"], "rows": [[2.5, -4.3, -3.8, "3 P + 3 In at 2.31–2.76 Å", 0.62], [-2.7, -1.2, 2.9, "3 P + 3 In at 2.30–2.76 Å", 0.61], [-4.1, 1.9, 4.9, "3 P + 3 In at 2.28–2.83 Å", 0.42], [-5.0, 0.8, 2.8, "3 P + 2 In at 2.28–2.71 Å", 0.38]]}, "structures_in_r²SCAN": {"about": "Of the main states. Atoms are given in Å from the guest, with z along the line, and at the core y normal to {001}. The crystal's nearest neighbours are 2.56 Å apart. An interstitial's clean site is the six nearest atoms of the clean cell. A Löwdin charge depends on its basis, and suits only a comparison of the two places.", "clean_core": {"period_ang": 4.18, "in_8.35_ang_of_line": {"rings_of_3_4_5_or_7_atoms": {"5": 4, "7": 4}, "atoms_without_their_four_usual_neighbours": {"In bonded to 1 In and 3 P": 4}}, "shortest_and_longest_bonds_ang": {"In–P": [2.47, 2.79], "In–In": [2.74, 2.74]}, "least_and_greatest_bond_angle_deg": [99, 133]}, "at_the_core": {"ang_from_the_core's_middle": 4.9, "side": "the extra half-plane's (compressed)", "clean_site's_Voronoi_volume_percent_over_the_crystal's": -3.8, "electron's_potential_energy_at_the_clean_site_over_the_far_atoms'_eV": 0.65, "nearest_atoms": "3 P + 3 In at 2.31–2.76 Å", "host_atoms_that_moved_over_0.3_bonds": 0, "Lowdin_charge_e": 0.8, "moment_added_to_the_cell_muB": 0.0, "charge_correction_eV": 0.06, "atoms": ["Cu 0.00 0.00 0.00", "P -0.54 0.88 -2.07", "P -0.54 0.88 2.07", "P 1.57 -1.90 0.00", "In -1.22 2.43 0.00", "In 1.55 -0.55 2.22", "In 1.55 -0.55 -2.22", "P -2.49 -2.08 0.00", "In -2.50 -0.69 -2.10", "In -2.50 -0.69 2.10", "In -0.41 -3.47 0.00", "In 2.81 2.61 0.00", "P 3.31 1.21 2.10", "P 3.31 1.21 -2.10", "P 0.62 4.12 0.00", "In -3.94 2.20 0.00"]}, "in_the_perfect_crystal": {"nearest_atoms": "3 P + 3 In at 2.38–2.76 Å", "host_atoms_that_moved_over_0.3_bonds": 0, "Lowdin_charge_e": 0.81, "moment_added_to_the_cell_muB": 0.0, "charge_correction_eV": 0.05, "atoms": ["Cu 0.00 0.00 0.00", "P -0.33 -2.29 -0.56", "P 2.05 1.07 -0.56", "P -1.51 1.07 1.49", "In 2.20 -1.56 -0.58", "In -1.61 -1.56 1.62", "In 0.93 2.03 1.62", "P -1.53 1.08 -2.66", "In -1.55 -1.48 -2.69", "In 0.88 1.96 -2.69", "In -2.77 1.96 -0.58", "P 2.11 1.08 3.65", "P -0.32 -2.35 3.65", "P 3.32 -2.35 1.55", "In 2.09 -1.48 3.61"]}}, "notes_on_the_results": {"doubts": ["So whatever happens over about 5 Å from a core may owe more to the cell than to a lone dislocation."]}, "run_times": ["r²SCAN relaxation of the host alone in the dipole's cell, with a search for lower electronic states, in our DFT code (560 atoms): 52 s on one H200.", "a search of a defect's sites and shapes, with the learned potential PET-MAD, 2 runs (560 to 576 atoms): 321 to 432 s each on 16 vCPUs (AMD EPYC, Intel Xeon).", "r²SCAN relaxation of the defect in the dipole's cell, with a search for lower electronic states, in our DFT code, 27 runs (561 atoms): 67 to 319 s each on one H100.", "relaxations with a learned potential, and not DFT, 13 runs (561 to 577 atoms): 5 to 21 s each on one shared H100.", "r²SCAN relaxation of the host after the guest has left, in the dipole's cell, with a search for lower electronic states, in our DFT code (560 atoms): 69 s on one H100.", "HSE06 single point of the defect in the dipole's cell, with a search for lower electronic states, in our DFT code, 4 runs (561 atoms): 134 to 138 s each on one H100.", "HSE06 single point of the host alone in the dipole's cell, with a search for lower electronic states, in our DFT code (560 atoms): 99 s on one H200.", "r²SCAN relaxation of carriers that the clean core traps, in the dipole's cell, with a search for lower electronic states, in our DFT code (560 atoms): 52 s on one H200.", "HSE06 single point of carriers that the clean core traps, in the dipole's cell, with a search for lower electronic states, in our DFT code (560 atoms): 107 s on one H100.", "r²SCAN relaxation of carriers that the clean core traps, in the dipole's cell, with a search for lower electronic states, in our DFT code (560 atoms): 63 s on one H100.", "dielectric-dependent r²SCAN hybrid single point of the defect in the dipole's cell, with a search for lower electronic states, in our DFT code (561 atoms): 165 s on one H100.", "dielectric-dependent r²SCAN hybrid single point of the host alone in the dipole's cell, with a search for lower electronic states, in our DFT code (560 atoms): 132 s on one H200.", "r²SCAN relaxation of the host alone in the perfect supercell, with a search for lower electronic states, in our DFT code (576 atoms): 46 s on one H100.", "r²SCAN relaxation of the defect in the perfect supercell, with a search for lower electronic states, in our DFT code, 7 runs (577 atoms): 66 to 73 s each on one H100.", "HSE06 single point of the defect in the perfect supercell, with a search for lower electronic states, in our DFT code (577 atoms): 141 s on one H100.", "HSE06 single point of the host alone in the perfect supercell, with a search for lower electronic states, in our DFT code (576 atoms): 111 s on one H200.", "dielectric-dependent r²SCAN hybrid single point of the defect in the perfect supercell, with a search for lower electronic states, in our DFT code (577 atoms): 178 s on one H100.", "dielectric-dependent r²SCAN hybrid single point of the host alone in the perfect supercell, with a search for lower electronic states, in our DFT code (576 atoms): 148 s on one H200."]}